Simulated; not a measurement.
{"formula": "AuPb3", "space_group": "I-42m", "property": "Mössbauer parameters", "of": {"nucleus": "197Au"}, "method": {"name": "r²SCAN", "program": "dft", "known_error": "Those of linear gold(I) were 11 to 38% too small, and those of square-planar gold(III) up to 1.9 mm/s off, most of all where the measured one is near zero."}, "notes": ["Spin–orbit coupling is left out, which can move the gradients at and beside Au and Pb. In our tests it moved some heavy elements' by next to nothing, and Bi's in Bi₂Se₃ by over half.", "Where the asymmetry is near 1, the signs and Vzz's axis say little.", "The line was fitted to shifts from −1.47 to +2.45 mm/s, so one outside that range may be further off."], "values": {"sites": {"Au": {"isomer_shift_mm_per_s": null, "quadrupole_splitting_mm_per_s": 0.87, "Vzz_1e21_V_per_m2": 7.24, "asymmetry": 0.93, "Vzz_axis": "at 66° to its shortest bond (to Pb)"}}}, "structure": {"cell": {"a": 12.13, "c": 5.98}, "sites": [["Au", "8f", 0.2949, 0, 0], ["Pb", "8g", 0.3601, 0, 0.5], ["Pb", "8i", 0.0961, 0.0961, 0.255], ["Pb", "8i", 0.2006, 0.2006, 0.7724]], "relaxed_in": "r²SCAN", "starting_structure": "a measured one from the Crystallography Open Database"}, "ground_state": {"method": "r²SCAN", "program": "dft", "energy_above_hull_meV_per_atom": 1, "magnetic_order": "none"}, "notes_on_the_results": {"notes": ["The parameters are for atoms at rest. Velocities are for the γ ray of 77.3 keV. The splitting has the sign of eQVzz, for the ground level's tabulated quadrupole moment Q of +547 mb (Stone, IAEA, INDC(NDS)-0833, 2021).", "At Au the isomer shift comes out as +3.48 mm/s.", "By Löwdin's projections in the DFT code, Au's d orbitals hold 9.66 electrons, and dxy + dx²−y² − (dxz + dyz)/2 − dz² is −0.04, with z along the axis of Vzz. These counts move charge from anions to cations, so they compare only between sites with like neighbours, and to about 0.03 electron. A positive imbalance makes Vzz more positive, but uneven p orbitals, which aren't counted, often outweigh it.", "The isomer shift is against a source in Pt, from the density at the nucleus by a straight line that is fitted to the measured shifts of 12 sites. It misses those by nearly a fifth of their range, so the shift isn't given as a value."]}, "run_times": {"this_property": ["r²SCAN single point with electric field gradients (16 atoms, 648 k-points): 5.4 min on 4 vCPUs (Intel Xeon).", "r²SCAN single point with electric field gradients on a coarser k-mesh as a check (16 atoms, 192 k-points): 51 s on 4 vCPUs (Intel Xeon).", "r²SCAN single point (16 atoms, 192 k-points): 85 s on 4 vCPUs (AMD EPYC).", "Together these used 31 vCPU-minutes."]}}